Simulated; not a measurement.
{"formula": "AgMgIn4Se8", "space_group": "R3m", "property": "Bader charges", "method": {"name": "r²SCAN+rVV10, with Bader's analysis of the density", "program": "our DFT code", "known_error": "In our tests on over 100 crystals, our DFT code's and VASP's mean charges of an element differed by 0.01 e in the median, and by about 0.3 e at most, in perchlorates, where our DFT code's match a calculation with all the electrons."}, "notes": ["Sites are numbered by element in the order of the structure's list, and are given only where an element's atoms differ by 0.05 e or more.", "A Bader charge is not an oxidation state: in a salt it's usually smaller, and in an alloy it also counts how the atoms share the space.", "Our own script averages the atoms' charges, and gives any maximum of the density on a bond between two like atoms of a non-metal or metalloid to those atoms.", "Electrons between the atoms, as in an electride, count as an atom's unless the density has a maximum there."], "structure": {"cell": {"a": 7.985, "c": 19.447}, "sites": [["Ag", "3a", 0, 0, 0], ["Mg", "3a", 0, 0, 0.3784], ["In", "3a", 0, 0, 0.7612], ["In", "9b", 0.1605, 0.8395, 0.2163], ["Se", "3a", 0, 0, 0.1347], ["Se", "3a", 0, 0, 0.6249], ["Se", "9b", 0.1529, 0.8471, 0.467], ["Se", "9b", 0.1776, 0.8224, 0.964]], "relaxed_in": "r²SCAN+rVV10", "starting_structure": "a calculated one from the Alexandria database"}, "values": {"mean_charges_e": {"Ag": 0.38, "Mg": 1.67, "In": 1.23, "Se": -0.87}, "charges_of_unlike_sites_e": {"In1": 1.18, "In2": 1.25, "Se1": -0.75, "Se2": -0.83, "Se3": -0.93, "Se4": -0.86}, "mean_basin_volumes_Å3": {"Ag": 23.2, "Mg": 6.0, "In": 18.0, "Se": 32.1}}, "ground_state": {"method": "r²SCAN+rVV10", "program": "our DFT code", "energy_above_hull_meV_per_atom": 51, "magnetic_order": "none"}, "run_times": {"this_property": ["Our DFT code, r²SCAN+rVV10 single point with Bader charges (14 atoms, 7×7×7 k-mesh): 37 s on 16 vCPUs (AMD EPYC)."]}}